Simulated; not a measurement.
{"formula": "Ag2CdSnSe3S", "space_group": "Cm", "property": "piezoelectric response", "method": {"name": "r²SCAN+rVV10, from the Berry phases and stresses of strained cells, the Born charges and the vibrations at Γ, at 0 K, with the response to a field in r²SCAN", "program": "dft", "known_error": "In our tests of r²SCAN on three crystals like wurtzite, d₃₃ was 2 to 20% from the measured one, and a soft crystal's coefficients, or those whose electrons' and atoms' parts largely cancel, can be much further off."}, "notes": ["The coefficients are the independent ones of one domain, in Voigt's notation, with x along a and y in the plane of a and b. e is for a held strain, and d for a free crystal.", "The values leave out spin–orbit coupling.", "The remaining notes are on the crystal's structure and ground state.", "The ground state's two gaps alone don't show whether spin–orbit coupling has inverted the bands.", "r²SCAN+rVV10 puts Cu's and Ag's filled d levels too high, so such a compound's gap is typically 0.6 to 1.1 eV too narrow, and can close."], "caution": "Some of these results are doubtful; see the notes after them.", "values": {"largest_longitudinal_e_C_per_m2": null, "largest_longitudinal_d_pC_per_N": null, "largest_shear_d_pC_per_N": null, "size_of_hydrostatic_d_pC_per_N": null, "largest_longitudinal_g_mV_m_per_N": null, "largest_thickness_coupling_k2_percent": null, "largest_shear_thickness_coupling_k2_percent": null, "largest_clamped_film_e31f_C_per_m2": null, "largest_harvesting_figure_GPa": null, "e_C_per_m2": null, "d_pC_per_N": null}, "structure": {"cell": {"a": 8.291, "b": 8.4, "c": 7.368, "beta": 123.91}, "sites": [["Ag", "4b", 0, 0.2329, 0], ["Cd", "2a", 0.497, 0, 0.4807], ["Sn", "2a", 1.0028, 0, 0.487], ["Se", "2a", 0.6323, 0, 0.2278], ["Se", "4b", 0.1203, 0.2435, 0.7353], ["S", "2a", 0.1244, 0, 0.2531]], "relaxed_in": "r²SCAN+rVV10", "starting_structure": "a calculated one from the Open Quantum Materials Database"}, "ground_state": {"method": "r²SCAN+rVV10", "program": "dft", "energy_above_hull_meV_per_atom": 18, "magnetic_order": "none"}, "notes_on_the_results": {"notes": ["The numbers that follow are only as calculated, and are too unsure to count as results. In r²SCAN+rVV10 the least direct gap is only 0.24 eV, which is too small for us to rely on the response to a field. The response to a field didn't converge with the k-points. The DFT code puts the error of ε∞ at 1.8.", "Piezoelectric stress coefficients, with x along a and y in the plane of a and b: e₁₁ = 0.02, e₁₂ = 0.00, e₁₃ = 0.04, e₁₅ = −0.29, e₂₄ = 0.24, e₂₆ = 0.03, e₃₁ = −0.23, e₃₂ = 0.29, e₃₃ = 0.01 and e₃₅ = −0.01 C/m².", "Elastic constants, with the atoms free and no field: C₁₁ = 75.2, C₁₂ = 36.0, C₁₃ = 47.5, C₂₂ = 76.2, C₂₃ = 49.4, C₃₃ = 65.5, C₄₄ = 13.9, C₅₅ = 16.6, C₆₆ = 5.9, C₁₅ = 0.7, C₂₅ = 1.9, C₃₅ = 1.5 and C₄₆ = −0.2 GPa.", "The longitudinal e is largest in size along (x, y, z) = (−0.82, 0.00, 0.57), at −0.32 C/m². Of that, +0.74 comes from the electrons with the atoms held, and −1.06 from the atoms' shifts.", "A plate's most nearly longitudinal thickness vibration has a coupling k² of up to 1.3%, with the plate's normal along (x, y, z) = (−0.81, 0.00, 0.59). Along it, the static permittivity with the cell held is 11.7, and the stiffness against stretching is 75 GPa. A shear thickness vibration's k² is up to 4.4%, with the normal along (x, y, z) = (−1.00, 0.00, 0.02).", "In a film that its substrate holds in the plane, the transverse coefficient e₃₁,f, which is the charge on its faces for a stretch in the plane, is up to 0.37 C/m² in size, with the film's normal along (x, y, z) = (0.82, 0.00, 0.57). The harvesting figure e₃₁,f²/ε is up to 1.3 GPa, with the normal along (x, y, z) = (0.82, 0.00, 0.57), where the film's relative permittivity is 12.0.", "In size, the largest longitudinal d is 9.5 pC/N, along (x, y, z) = (0.07, 0.83, 0.56). The largest voltage coefficient g of a plate with electrodes on its faces, which is d over the free crystal's permittivity, both along its normal, is 86.9 mV m/N, along (x, y, z) = (0.07, 0.82, 0.58). The largest shear coefficient of any cut is 18.4 pC/N in size, with the field along b, and the shear in a plane that contains the field. The hydrostatic coefficient, which is the polarisation that an equal pressure on all sides gives, is 0.8 pC/N in size."]}, "run_times": {"this_property": ["r²SCAN+rVV10 finite-difference Γ-point phonons with their ground state (8 atoms, 180 k-points): 9.0 min on 16 vCPUs (Intel Xeon).", "r²SCAN DFPT permittivity and Born charges with their ground state, 2 runs (8 atoms): 5.8 min (180 k-points, 432-point k-mesh for the field's response in a reduced basis) and 20 min (800 k-points, 2,352-point k-mesh for the field's response in a reduced basis) on 16 vCPUs (AMD EPYC).", "r²SCAN+rVV10 single point with Berry-phase polarisation, 9 runs (8 atoms, 384 k-points): 45 to 98 s each on 16 vCPUs (AMD EPYC), summing to 9.8 min.", "Together these used 12 vCPU-hours."]}}